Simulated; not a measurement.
{"formula": "ZnSc2S4", "space_group": "Fd-3m", "property": "cell", "units": {"volume": "Å³ per atom", "a": "Å"}, "notes": ["A calculated cell leaves out zero-point and thermal expansion, unless its method names them.", "The starting structure is a calculated one from the Materials Project, with 14 atoms in the primitive cell.", "A method without structure_from relaxed the crystal itself. Its time sums all of its runs on this crystal, with any search of magnetic orders. A method with structure_from starts from that ground state, whose runs its time leaves out, and so does one with relaxed_again_from, which then relaxes the crystal by its own method. Runs on elements and free atoms, which many crystals share, are mostly left out too. Machines differ, so like runs' times can differ severalfold. K-points are counted before symmetry."], "calculated": {"the local density approximation": [{"method": "LDA", "program": "our DFT code", "values": {"volume": 19.45, "a": 10.289}, "vCPU_hours": 0.046, "longest_run": "Our DFT code, LDA relaxation (14 atoms, 4×4×4 k-mesh, 5 steps): 7 s on 4 vCPUs (AMD EPYC)"}], "GGAs": [{"method": "AM05", "program": "VASP 6.6.1", "values": {"volume": 20.19, "a": 10.417}}, {"method": "BLYP", "program": "our DFT code", "values": {"volume": 21.89, "a": 10.703}, "vCPU_hours": 0.036, "longest_run": "Our DFT code, BLYP relaxation (14 atoms, 4×4×4 k-mesh, 5 steps): 7 s on 4 vCPUs (AMD EPYC)"}, {"method": "PBE", "program": "VASP 6.6.1", "values": {"volume": 20.92, "a": 10.543}}, {"method": "PBE", "program": "our DFT code", "values": {"volume": 20.91, "a": 10.54}, "vCPU_hours": 0.034, "longest_run": "Our DFT code, PBE single point (14 atoms, 3×3×3 k-mesh, spin-polarised): 7 s on 4 vCPUs (AMD EPYC)"}, {"method": "PBEsol", "program": "our DFT code", "values": {"volume": 20.05, "a": 10.394}, "vCPU_hours": 0.047, "longest_run": "Our DFT code, PBEsol relaxation (14 atoms, 4×4×4 k-mesh, 5 steps): 7 s on 4 vCPUs (AMD EPYC)"}, {"method": "PBEsol", "program": "VASP 6.6.1", "values": {"volume": 20.06, "a": 10.395}}, {"method": "revPBE", "program": "our DFT code", "values": {"volume": 21.42, "a": 10.626}, "vCPU_hours": 0.032, "longest_run": "Our DFT code, revPBE relaxation (14 atoms, 4×4×4 k-mesh, 5 steps): 6 s on 4 vCPUs (AMD EPYC)"}, {"method": "RPBE", "program": "our DFT code", "values": {"volume": 21.62, "a": 10.658}, "vCPU_hours": 0.036, "longest_run": "Our DFT code, RPBE relaxation (14 atoms, 4×4×4 k-mesh, 5 steps): 7 s on 4 vCPUs (AMD EPYC)"}], "GGAs with dispersion forces": [{"method": "BEEF-vdW", "program": "VASP 6.6.1", "values": {"volume": 21.13, "a": 10.577}}, {"method": "optB86b-vdW", "program": "VASP 6.6.1", "values": {"volume": 20.46, "a": 10.463}}, {"method": "optB88-vdW", "program": "VASP 6.6.1", "values": {"volume": 20.74, "a": 10.512}}, {"method": "PBE+D3", "program": "our DFT code", "values": {"volume": 20.16, "a": 10.412}, "vCPU_hours": 0.034, "longest_run": "Our DFT code, PBE+D3 single point (14 atoms, 3×3×3 k-mesh, spin-polarised): 6 s on 4 vCPUs (AMD EPYC)"}, {"method": "rev-vdW-DF2", "program": "VASP 6.6.1", "values": {"volume": 20.51, "a": 10.472}}, {"method": "revPBE+D3", "program": "our DFT code", "values": {"volume": 19.89, "a": 10.366}, "vCPU_hours": 0.037, "longest_run": "Our DFT code, revPBE+D3 relaxation (14 atoms, 4×4×4 k-mesh, 5 steps): 7 s on 4 vCPUs (AMD EPYC)"}, {"method": "rVV10", "program": "VASP 6.6.1", "values": {"volume": 21.04, "a": 10.563}}, {"method": "vdW-DF-cx", "program": "VASP 6.6.1", "values": {"volume": 20.22, "a": 10.424}}, {"method": "vdW-DF2", "program": "VASP 6.6.1", "values": {"volume": 22.12, "a": 10.74}}, {"method": "vdW-DF3-opt2", "program": "VASP 6.6.1", "values": {"volume": 20.39, "a": 10.453}}], "meta-GGAs": [{"method": "LAK", "program": "VASP 6.6.1", "values": {"volume": 21.17, "a": 10.584}}, {"method": "MS2", "program": "VASP 6.6.1", "values": {"volume": 20.57, "a": 10.483}}, {"method": "revTPSS", "program": "VASP 6.6.1", "values": {"volume": 20.67, "a": 10.499}}, {"method": "r²SCAN", "program": "our DFT code", "values": {"volume": 20.62, "a": 10.491}, "vCPU_hours": 0.052, "longest_run": "Our DFT code, r²SCAN single point with band energies (14 atoms, 5×5×5 k-mesh, bands at 32 k-points): 10 s on 4 vCPUs (AMD EPYC)"}, {"method": "r²SCAN", "program": "VASP 6.6.1", "values": {"volume": 20.61, "a": 10.49}}, {"method": "r²SCAN", "program": "ABINIT 10.8.3", "values": {"volume": 20.66, "a": 10.497}}, {"method": "r²SCAN+D3", "program": "our DFT code", "values": {"volume": 20.31, "a": 10.438}, "vCPU_hours": 0.043, "longest_run": "Our DFT code, r²SCAN+D3 single point with band energies (14 atoms, 5×5×5 k-mesh, bands at 32 k-points): 9 s on 4 vCPUs (AMD EPYC)"}, {"method": "r²SCAN+D4", "program": "our DFT code", "values": {"volume": 20.41, "a": 10.455}, "vCPU_hours": 0.04, "longest_run": "Our DFT code, r²SCAN+D4 single point (14 atoms, 3×3×3 k-mesh, spin-polarised): 8 s on 4 vCPUs (AMD EPYC)"}, {"method": "r²SCAN+rVV10", "program": "our DFT code", "values": {"volume": 20.41, "a": 10.456}, "vCPU_hours": 0.057, "longest_run": "Our DFT code, r²SCAN+rVV10 single point with band energies (14 atoms, 5×5×5 k-mesh, bands at 32 k-points): 17 s on 4 vCPUs (Intel Xeon Platinum 8488C)"}, {"method": "SCAN", "program": "VASP 6.6.1", "values": {"volume": 20.49, "a": 10.47}}], "hybrid functionals": [{"method": "B3LYP", "program": "our DFT code", "values": {"volume": 21.45, "a": 10.631}, "vCPU_hours": 0.29, "longest_run": "Our DFT code, B3LYP relaxation (14 atoms, 3×3×3 k-mesh, 5 steps): 32 s on 16 vCPUs (AMD EPYC)"}, {"method": "HSE06", "program": "our DFT code", "values": {"volume": 20.73, "a": 10.51}, "vCPU_hours": 0.27, "longest_run": "Our DFT code, HSE06 relaxation (14 atoms, 3×3×3 k-mesh, 5 steps): 28 s on 16 vCPUs (Intel Xeon)"}, {"method": "HSE06", "program": "VASP 6.6.1", "values": {"volume": 20.71, "a": 10.506}}, {"method": "HSE06+D3", "program": "our DFT code", "values": {"volume": 19.96, "a": 10.377}, "vCPU_hours": 0.23, "longest_run": "Our DFT code, HSE06+D3 relaxation (14 atoms, 3×3×3 k-mesh, 4 steps): 21 s on 16 vCPUs (AMD EPYC)"}, {"method": "HSEsol", "program": "our DFT code", "values": {"volume": 20.16, "a": 10.413}, "vCPU_hours": 0.39, "longest_run": "Our DFT code, HSEsol relaxation (14 atoms, 3×3×3 k-mesh, 4 steps): 48 s on 16 vCPUs (AMD EPYC)"}, {"method": "PBE0", "program": "our DFT code", "values": {"volume": 20.7, "a": 10.504}, "vCPU_hours": 0.53, "longest_run": "Our DFT code, PBE0 relaxation (14 atoms, 3×3×3 k-mesh, 5 steps): 84 s on 16 vCPUs (Intel Xeon)"}, {"method": "r²SCAN0", "program": "our DFT code", "values": {"volume": 20.59, "a": 10.487}, "vCPU_hours": 0.23, "longest_run": "Our DFT code, r²SCAN0 relaxation (14 atoms, 3×3×3 k-mesh, 3 steps): 24 s on 16 vCPUs (AMD EPYC)"}, {"method": "r²SCANh", "program": "our DFT code", "values": {"volume": 20.61, "a": 10.489}, "vCPU_hours": 0.26, "longest_run": "Our DFT code, r²SCANh relaxation (14 atoms, 3×3×3 k-mesh, 3 steps): 25 s on 16 vCPUs (AMD EPYC)"}]}, "without_a_value": [{"methods": ["r²SCAN-L in VASP"], "why": "Our set-up doesn't run it."}, {"methods": ["OFR2 in VASP"], "why": "Our set-up doesn't run it."}]}